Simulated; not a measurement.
{"formula": "Na6MnTe4", "space_group": "P6_3mc", "property": "surface energy and band edges", "of": {"face": "(1 0 -1 1)", "terminations": ["NaTe2, with 3 Na at 0.12 Å beneath it as cut", "Na, with Te at 1.35 Å beneath it as cut"]}, "method": {"name": "r²SCAN+rVV10 on a slab", "program": "dft"}, "notes": ["Those differ slightly, which adds to the error of any difference between the runs, and can by itself fail a check.", "The cut breaks 12.1 Na–Te (3.03 to 3.51 Å) and 0.9 Mn–Te (2.71 Å) bonds per nm², for the two new faces together.", "The slab's two sides differ, so its energy and stress are their means, and any pair of numbers is in the order of the terminations.", "The slab is bare and stoichiometric. A learned potential (PET-OMat) chose its cut.", "The values leave out spin–orbit coupling.", "The remaining notes are on the crystal's structure and ground state.", "Without a U, the gap in r²SCAN+rVV10 of a compound with moments on an open d shell can be several times too narrow.", "With spin–orbit coupling a gap in r²SCAN+rVV10 is usually too narrow, so it needn't be nearer the real one than the gap without.", "r²SCAN+rVV10 can choose the wrong magnetic order, or give one to a crystal that really has none."], "caution": "Some of these results are doubtful; see the notes after them.", "values": {"mean_surface_energy_J_per_m2": null, "ionisation_energy_eV": null, "electron_affinity_eV": null}, "structure": {"cell": {"a": 9.999, "c": 7.62}, "sites": [["Na", "6c", 0.1498, 0.8502, 0], ["Na", "6c", 0.4738, 0.5262, 0.3271], ["Mn", "2b", "1/3", "2/3", 0.7056], ["Te", "2b", "1/3", "2/3", 0.0644], ["Te", "6c", 0.1842, 0.8158, 0.5964]], "relaxed_in": "r²SCAN+rVV10", "starting_structure": "a measured one from the Crystallography Open Database", "slab": {"atoms": 88, "thickness_A": 22.9, "surface_cell": {"a": 10.0, "b": 12.57, "gamma": 113.4}}}, "ground_state": {"method": "r²SCAN+rVV10", "program": "dft", "energy_above_hull_meV_per_atom": 6, "magnetic_order": "antiferromagnetic"}, "notes_on_the_results": {"notes": ["As cut, the slab has an electric field inside, from a polar cut or from charge that passes between its sides, and it wasn't relaxed. Another termination of this face needn't have one. Such a field tilts a slab's levels, and makes its energy depend on its thickness. So its figures are unreliable, and none is given as a value.", "The remaining notes are on the crystal's structure and ground state.", "The ground state's band edges weren't searched for again with spin–orbit coupling, so its gap with that may be too wide."], "on_the_method": {"known_error": "None applies, since it gives no value."}}, "run_times": {"this_property": ["The learned potential PET-OMat, first guess at the structure, which DFT may not use (44 atoms): 9 s on 4 vCPUs (AMD EPYC).", "The learned potential PET-OMat, screening and relaxations of candidate slabs, 6 runs: from 12 s (at most 96 atoms) to 6.3 min (at most 165 atoms, 3 faces) on 16 vCPUs (AMD EPYC), summing to 23 min.", "r²SCAN+rVV10 relaxation in a fixed cell, 3 runs (spin-polarised, cell with vacuum, 4 steps): from 3.0 min (88 atoms, 4 k-points) to 7.6 min (132 atoms, 4 k-points) on 16 vCPUs (AMD EPYC), summing to 16 min.", "r²SCAN+rVV10 relaxation in a fixed cell (220 atoms, 2 k-points, spin-polarised, cell with vacuum, 4 steps): 5.7 min on 32 vCPUs (AMD EPYC).", "r²SCAN+rVV10 single point, 15 runs (spin-polarised): from 30 s (44 atoms, 12 k-points) to 24 min (88 atoms, 36 k-points, cell with vacuum) on 16 vCPUs, summing to 80 min.", "r²SCAN+rVV10 single point, 5 runs (spin-polarised): from 4.3 min (220 atoms, 4 k-points, cell with vacuum) to 43 min (176 atoms, 15 k-points, cell with vacuum) on 32 vCPUs, summing to 96 min.", "r²SCAN+rVV10 single point with band energies, 2 runs (spin-polarised): 38 s (44 atoms, 16 k-points, bands at 1 k-point) and 16 min (132 atoms, 4 k-points, bands at 14 k-points, cell with vacuum) on 16 vCPUs (AMD EPYC).", "r²SCAN+rVV10 single point with band energies (220 atoms, 4 k-points, bands at 14 k-points, spin-polarised, cell with vacuum): 40 min on 32 vCPUs (Intel Xeon).", "HSE06 single point (44 atoms, 4 k-points, spin-polarised): 61 s on 32 vCPUs (AMD EPYC).", "PBEsol+U single point (44 atoms, 3 k-points, spin-polarised): 31 s on 4 vCPUs (AMD EPYC).", "HSE06 single point (44 atoms, 4 k-points, spin-polarised): 22 min on 32 vCPUs (AMD EPYC).", "HSE06 single point, 2 runs (1 k-point, spin-polarised, cell with vacuum): 3.7 min (88 atoms) and 9.8 min (132 atoms) on 16 vCPUs (AMD EPYC).", "Together these used 127 vCPU-hours.", "These runs were for 5 cuts of its faces together."]}}